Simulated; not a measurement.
{"formula": "SrAg2SiS4", "space_group": "I222", "property": "piezoelectric response", "method": {"name": "r²SCAN, from the Berry phases and stresses of strained cells, the Born charges and the vibrations at Γ, at 0 K", "program": "dft", "known_error": "In our tests of r²SCAN on three crystals like wurtzite, d₃₃ was 2 to 20% from the measured one, and a soft crystal's coefficients, or those whose electrons' and atoms' parts largely cancel, can be much further off."}, "notes": ["The coefficients are the independent ones of one domain, in Voigt's notation, with x along a and y in the plane of a and b. e is for a held strain, and d for a free crystal. Both change sign in the inverted crystal.", "The remaining notes are on the crystal's structure and ground state.", "r²SCAN puts Cu's and Ag's filled d levels too high, so such a compound's gap is typically 0.6 to 1.1 eV too narrow, and can close."], "caution": "Some of these results are doubtful; see the notes after them.", "values": {"largest_longitudinal_e_C_per_m2": 0.11, "largest_longitudinal_d_pC_per_N": 2.5, "largest_shear_d_pC_per_N": 7.1, "size_of_hydrostatic_d_pC_per_N": 0.0, "largest_longitudinal_g_mV_m_per_N": 23.3, "largest_thickness_coupling_k2_percent": 0.1, "largest_shear_thickness_coupling_k2_percent": 0.9, "largest_clamped_film_e31f_C_per_m2": 0.16, "largest_harvesting_figure_GPa": 0.23, "e_C_per_m2": {"e14": -0.16, "e25": -0.01, "e36": -0.12}, "d_pC_per_N": {"d14": -7.1, "d25": -0.5, "d36": -5.6}, "elastic_constants_GPa": {"C11": 111, "C12": 48.9, "C13": 41.3, "C22": 62.9, "C23": 35.2, "C33": 62.4, "C44": 21.8, "C55": 21.5, "C66": 21.0}}, "structure": {"cell": {"a": 6.747, "b": 6.841, "c": 7.626}, "sites": [["Ag", "4i", 0, 0, 0.2966], ["Sr", "2b", 0.5, 0, 0], ["Si", "2d", 0, 0.5, 0], ["S", "8k", 0.1827, 0.3164, 0.8422]], "relaxed_in": "r²SCAN", "starting_structure": "a calculated one, made by putting other elements into a structure from the Materials Project or the Crystallography Open Database and relaxing it with the learned potential PET-OMat"}, "ground_state": {"method": "r²SCAN", "program": "dft", "energy_above_hull_meV_per_atom": 0, "magnetic_order": "none"}, "notes_on_the_results": {"notes": ["The longitudinal e is largest in size along (x, y, z) = (0.58, 0.58, 0.58), at −0.11 C/m². Of that, −0.36 comes from the electrons with the atoms held, and +0.25 from the atoms' shifts.", "A plate's most nearly longitudinal thickness vibration has a coupling k² of up to 0.1%, with the plate's normal along (x, y, z) = (0.51, 0.57, 0.64). Along it, the static permittivity with the cell held is 12.2, and the stiffness against stretching is 80 GPa. A shear thickness vibration's k² is up to 0.9%, with the normal along (x, y, z) = (0.70, 0.00, 0.72). Its motion is along (x, y, z) = (0.00, 1.00, 0.00), with an e of 0.14 C/m² in size and a stiffness at zero field of 21.4 GPa. The static permittivity along that normal is 11.1.", "In a film that its substrate holds in the plane, the transverse coefficient e₃₁,f, which is the charge on its faces for a stretch in the plane, is up to 0.16 C/m² in size, with the film's normal along a. With that normal, e₃₁,f is −0.16 C/m² for a stretch along (x, y, z) = (0.00, 0.71, 0.71), against +0.16 for one across that. Of the −0.16, −0.35 comes from the electrons with the atoms held, and +0.19 from the atoms' shifts, to which the vibration at 505 cm⁻¹ (60% Si and 40% S, by kinetic energy) gives +0.28. The harvesting figure e₃₁,f²/ε is up to 0.23 GPa, with the normal along a, where the film's relative permittivity is 11.9.", "In size, the largest longitudinal d is 2.5 pC/N, along (x, y, z) = (0.58, 0.58, 0.58). The largest voltage coefficient g of a plate with electrodes on its faces, which is d over the free crystal's permittivity, both along its normal, is 23.3 mV m/N, along (x, y, z) = (0.58, 0.54, 0.61). The largest shear coefficient of any cut is 7.1 pC/N in size, with the field along a, and the shear in the plane normal to the field. The crystal isn't polar, so an equal pressure on all sides gives no polarisation.", "The electrons' and the atoms' parts largely cancel, so e and the figures that follow from it are rough."]}, "run_times": {"this_property": ["r²SCAN DFPT Γ-point phonons, permittivity and Born charges with their ground state (8 atoms, 96 k-points, further k-points of its own for the field's response): 96 s on 4 vCPUs (Intel Xeon Platinum 8488C).", "r²SCAN single point with Berry-phase polarisation, 7 runs (8 atoms, 6×6×6 k-mesh): 16 to 24 s each on 4 vCPUs (AMD EPYC), summing to 2.5 min.", "Together these used 17 vCPU-minutes."]}}